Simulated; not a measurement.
{"step": "a step that breaks Ga138–H267, Ga150–O243 and N268–H271 and forms Al136–N268, Al141–H267, Ga150–O153 and H267–H271, which the search gave in place of Ga–H + NH₃ → Ga–NH₂ + H₂", "site": "a dangling bond on Ga, backed by three N", "place": "0.6 Å into the Al₀.₂₅Ga₀.₇₅N from interface 1, the metal face, (0001), of Al₀.₂₅Ga₀.₇₅N under SiO₂", "stack": "SiO₂ on the polar faces of Al₀.₂₅Ga₀.₇₅N", "model": "The clean cell has 266 atoms and is 11.5 × 11.5 Å in the plane. It repeats 12 Å of Al₀.₂₅Ga₀.₇₅N and 13 Å of amorphous SiO₂, with no vacuum. In the plane the Al₀.₂₅Ga₀.₇₅N has r²SCAN's lattice constant of GaN (a = 3.184 Å). About a quarter of each plane's cations are Al, at random, but its band edges are an ordered alloy's. The film is one small, fully bonded network of about 2.3 g/cm³, which stands in for the glass. Interface 1 has nine Ga–O and three Al–O bonds to the film. Interface 2 has seven N–Si and four N–Ga bonds to the film, with four Ga atoms in the film beside it. Both faces' bonding was chosen by counting electrons, to fill every bond and to offset the crystal's polarisation. The cell has one threefold Al atom and three threefold O atoms. The cell began with the bonds of a model of SiO₂ on the polar faces of GaN. That is one of 48 networks that were annealed by switching bonds under a model of springs, with six H atoms on chosen sorts of site. The learned potential PET-MAD relaxed the lowest, and r²SCAN chose among eight for a low energy, a clean gap, a small field in the channel and a usual density. The cell was aged until 47 anneals and pushes with PET-MAD proposed nothing that r²SCAN put 0.01 eV lower. r²SCAN then relaxed its atoms and its period. A real interface has many local structures, and this is only one.", "method": "Plane-wave PAW DFT in our DFT code, with waves that fade out about a cutoff of 510 eV and end at 561, the one k-point (¼, ¼, ¼) and 0.01 eV of Gaussian smearing. A model of springs sketched routes for this step, with its possible partners and the sides from which they meet. A learned potential followed those, and proposed 4 routes. The meta-GGA r²SCAN took a single point at each one's top, and relaxed the ends of the lowest 2, with all atoms free in a fixed lattice. It ran a climbing-image nudged elastic band of five inner images on 2 of them, and the one with about the lowest top is given, with a preference for the named bonds and for low ends. The screened hybrid HSE06 then relaxed that route's ends and band again. The values in the double range-separated hybrid HISS are single points on HSE06's structures. The values in r²SCAN+rVV10 and the GGA RPBE are single points on r²SCAN's structures. The periodic images of each stage's fitted dipole are removed by this study's own model of layered dielectrics. Every functional's start, top and end were solved with a search for lower electronic states. This is one step at one site of one model, and another mechanism can be lower. The energies have no vibrations, tunnelling or temperature.", "known_errors": "Against 10 measured activation energies of H₂'s reaction with dangling bonds and of the H's loss, with zero-point terms, HSE06 was 0.35 eV off on average (16% of their size). That missed our marks, but beat predicting no change between like cases. The others' mean misses were: HISS 0.36 eV (17%), r²SCAN 0.39 eV (18%). At the Si and Ge of a channel, its barriers counted from H₂ in the gas were on average 0.33 eV too low (21%), and its energies to free an H atom 0.48 eV too high (18%). Some of the measured barriers count from H₂ dissolved in the oxide, which could move that first error by 0.1 eV (6%) either way. Those are all in Si, SiGe, SiC or SiO₂, and no other material's, passivant's or step's energy was checked. In 162 cases drawn at random, a wider search from another seed found a top over 0.1 eV lower in r²SCAN for 11, by up to 1.05 eV (65% of its barrier). In 124 cases, VASP's r²SCAN barrier on the same structures differed by 0.01 eV on average (0.9%).", "notes": ["The path was begun for the named step, so a more direct one between these ends can be much lower.", "In HSE06 and r²SCAN the end's H₂ is stretched, so it is bound to the site and not free."], "conventions": "The reaction energy is the end's less the start's. Each is this route's own local minimum, with the reactants or the products side by side, and their lowest form can lie well under it. Atoms keep their numbers in the clean stack, but for added ones and the site's own H, which follow those, and z runs across the layers. Each near atom is given in one periodic image, so a bond may cross the cell's edge. An IAO charge is an atom's charge in our DFT code's intrinsic atomic orbitals.", "bonds_in_HSE06": {"broken": ["Ga138–H267", "Ga150–O243", "N268–H271"], "formed": ["Al136–N268", "Al141–H267", "Ga150–O153", "H267–H271"]}, "barrier_eV": {"HSE06": 1.99, "HISS": 2.1, "r²SCAN": 1.92, "r²SCAN+rVV10": 1.92, "RPBE": 1.82}, "reverse_barrier_eV": {"HSE06": 0.79, "HISS": 0.71, "r²SCAN": 0.77, "r²SCAN+rVV10": 0.77, "RPBE": 0.92}, "reaction_energy_eV": {"HSE06": 1.2, "HISS": 1.39, "r²SCAN": 1.15, "r²SCAN+rVV10": 1.15, "RPBE": 0.9}, "eV over the neutral passivated site alone and NH₃ in the gas": {"start": {"HSE06": -1.58, "HISS": -1.87, "r²SCAN": -1.77, "r²SCAN+rVV10": -2.02, "RPBE": -0.63}, "top": {"HSE06": 0.41, "HISS": 0.23, "r²SCAN": 0.15, "r²SCAN+rVV10": -0.11, "RPBE": 1.19}, "end": {"HSE06": -0.38, "HISS": -0.48, "r²SCAN": -0.62, "r²SCAN+rVV10": -0.88, "RPBE": 0.27}}, "agreement_of_the_functionals": {"spread_of_the_barrier": "0.28 eV, or 14% of HSE06's barrier", "all_give_the_reaction_energy_one_sign": true}, "paths": {"HSE06": {"distance_along_it_angstrom": [0.0, 1.56, 2.82, 4.36, 5.67, 7.15, 8.97], "uncorrected_energy_eV": [0.0, 0.43, 1.99, 1.7, 1.7, 1.75, 1.2], "lengths_angstrom": {"Al136–N268": [3.36, 3.07, 2.76, 2.13, 2.06, 2.05, 2.06], "Ga138–H267": [1.54, 1.55, 1.87, 2.08, 2.2, 2.85, 3.95], "Ga138–N268": [3.54, 3.2, 3.14, 3.13, 3.07, 3.12, 3.1], "Al141–H267": [3.84, 3.73, 3.67, 3.45, 3.19, 2.33, 1.92], "Ga150–O153": [2.97, 2.83, 2.54, 2.08, 2.05, 2.05, 2.06], "Ga150–O243": [2.24, 2.74, 2.86, 3.16, 3.19, 3.19, 3.18], "H267–H271": [2.2, 1.69, 0.8, 0.76, 0.76, 0.77, 0.78], "N268–H271": [1.02, 1.03, 1.9, 2.51, 3.26, 4.24, 5.24]}}, "r²SCAN": {"distance_along_it_angstrom": [0.0, 1.5, 2.92, 4.35, 5.69, 7.49, 9.02], "uncorrected_energy_eV": [0.0, 0.34, 1.92, 1.62, 1.63, 1.56, 1.15], "lengths_angstrom": {"Al136–N268": [3.37, 3.11, 2.75, 2.14, 2.06, 2.05, 2.06], "Ga138–H267": [1.53, 1.54, 1.84, 2.07, 2.19, 3.01, 3.96], "Ga138–N268": [3.55, 3.28, 3.17, 3.14, 3.08, 3.12, 3.1], "Al141–H267": [3.84, 3.74, 3.7, 3.51, 3.19, 2.17, 1.92], "Ga150–O153": [2.99, 2.81, 2.39, 2.09, 2.05, 2.05, 2.06], "Ga150–O243": [2.25, 2.85, 2.98, 3.16, 3.2, 3.21, 3.19], "H267–H271": [2.19, 1.78, 0.81, 0.76, 0.76, 0.77, 0.78], "N268–H271": [1.02, 1.03, 1.86, 2.54, 3.26, 4.44, 5.23]}}}, "hydrogen's_vibrations_in_r²SCAN": {"moving_atoms_with_all_others_held": ["H267", "H271"], "harmonic_modes_per_cm": {"start": [574, 643, 1049, 1252, 2087, 3276], "top": ["85i", 388, 820, 1014, 1268, 3321], "end": [317, 389, 627, 768, 1146, 3789]}, "zero_point_energy_to_add_eV": {"barrier": {"H": -0.128, "D": -0.091}, "reverse_barrier": {"H": -0.014, "D": -0.01}, "reaction_energy": {"H": -0.114, "D": -0.081}}}, "rates": {"about": "Estimates as (kT/h) exp(−barrier/kT), with any zero-point term above, and with no entropy or tunnelling. They are for atoms that already lie as at that end, so the supply of a reactant isn't in them. A barrier under 0.15 eV has none, nor has a path with no top between its ends, or an end that is held or that lies over a dip. The isotope ratio is from the harmonic partition functions of the modes above. An error of 0.1 eV is a factor of 18 at 125 °C, and of 6 at 400 °C.", "forward at 125 °C": {"log10_per_second": {"HSE06": -10.7, "HISS": -12.0, "r²SCAN": -9.8, "r²SCAN+rVV10": -9.8, "RPBE": -8.5}, "spread_in_decades": 3.5, "rate_over_that_with_D_for_every_moving_H": 2.9}, "forward at 400 °C": {"log10_per_second": {"HSE06": -0.8, "HISS": -1.6, "r²SCAN": -0.3, "r²SCAN+rVV10": -0.3, "RPBE": 0.5}, "spread_in_decades": 2.1, "rate_over_that_with_D_for_every_moving_H": 1.9}, "reverse at 125 °C": {"log10_per_second": {"HSE06": 3.1, "HISS": 4.1, "r²SCAN": 3.3, "r²SCAN+rVV10": 3.3, "RPBE": 1.5}, "spread_in_decades": 2.6, "rate_over_that_with_D_for_every_moving_H": 1.5}, "reverse at 400 °C": {"log10_per_second": {"HSE06": 7.3, "HISS": 7.9, "r²SCAN": 7.5, "r²SCAN+rVV10": 7.5, "RPBE": 6.4}, "spread_in_decades": 1.5, "rate_over_that_with_D_for_every_moving_H": 1.5}}, "electrons_in_HSE06": {"gap of Al₀.₂₅Ga₀.₇₅N, eV": 3.72, "start": {"iao_charges": {"H267": -0.14, "N268": -0.69, "H269": 0.34, "H270": 0.33, "H271": 0.34, "Ga138": 0.68}}, "top": {"iao_charges": {"H267": 0.02, "N268": -0.87, "H269": 0.31, "H270": 0.3, "H271": 0.14, "Ga138": 0.89}, "localised orbitals over the valence edge of Al₀.₂₅Ga₀.₇₅N": [{"eV": -0.05, "spin": "both", "filling": 1.0, "largest_shares": {"N268": 0.44}}]}, "end": {"iao_charges": {"H267": 0.01, "N268": -0.82, "H269": 0.32, "H270": 0.31, "H271": 0.14, "Ga138": 0.95}}}, "ends_in_HSE06": {"start": [{"atom": "H267", "bonds_angstrom": {"Ga138": 1.538}}, {"atom": "N268", "bonds_angstrom": {"H271": 1.021, "H270": 1.021, "H269": 1.022, "Ga137": 1.982}, "bond_angles_degrees": [105.6, 106.2, 110.1, 110.8, 111.0, 112.8]}, {"atom": "H269", "bonds_angstrom": {"N268": 1.022}}, {"atom": "H270", "bonds_angstrom": {"N268": 1.021}}, {"atom": "H271", "bonds_angstrom": {"N268": 1.021}}, {"atom": "Ga138", "bonds_angstrom": {"H267": 1.538, "N124": 1.977, "N122": 1.978, "N125": 2.006}, "bond_angles_degrees": [106.0, 107.5, 110.4, 110.7, 110.8, 111.4]}], "end": [{"atom": "H267", "bonds_angstrom": {"H271": 0.783, "Al141": 1.919}, "bond_angles_degrees": [85.2]}, {"atom": "N268", "bonds_angstrom": {"H270": 1.016, "H269": 1.017, "Ga137": 1.982, "Al136": 2.063}, "bond_angles_degrees": [93.4, 102.7, 104.4, 111.3, 115.1, 129.4]}, {"atom": "H269", "bonds_angstrom": {"N268": 1.017}}, {"atom": "H270", "bonds_angstrom": {"N268": 1.016}}, {"atom": "H271", "bonds_angstrom": {"H267": 0.783}}, {"atom": "Ga138", "bonds_angstrom": {"N124": 1.868, "N122": 1.878, "N125": 1.899}, "bond_angles_degrees": [115.2, 117.7, 122.0]}]}, "near_atoms_in_HSE06_angstrom": {"start": {"H271": [0.62, -1.44, 0.66], "H267": [0.17, 0.59, -0.03], "N268": [0.51, -2.36, 0.23], "Ga138": [0.15, 0.67, -1.57], "H270": [1.13, -2.99, 0.75], "O266": [1.43, -0.34, 2.01], "H269": [-0.46, -2.63, 0.36], "O226": [-1.18, 0.04, 2.42], "N122": [-1.61, 0.1, -2.27], "Si198": [0.31, 0.65, 2.64], "N124": [1.48, -0.56, -2.37], "Ga137": [1.03, -2.3, -1.69], "O151": [2.88, -0.91, -0.03], "O259": [0.6, 2.14, 2.07], "Al136": [-2.09, -1.67, -1.78], "O152": [-2.57, 2.0, -0.01], "N125": [0.6, 2.53, -2.18], "Si191": [2.96, -0.7, 1.54], "Ga148": [-2.88, 1.48, -1.72], "O153": [-2.32, -2.26, -0.15], "N121": [-0.73, -2.84, -2.4], "Al141": [-0.74, 3.75, -2.01], "Ga107": [-1.58, 0.19, -4.21], "Al109": [1.51, -0.55, -4.23], "O245": [3.36, -1.97, 2.45], "N123": [-2.46, 3.29, -2.39], "N93": [0.22, 0.71, -4.81], "O263": [2.17, -4.19, 1.87], "Ga110": [0.67, 2.48, -4.18], "O154": [0.97, -5.41, 0.04], "Si181": [3.4, -3.56, 2.72], "Si178": [1.15, -5.42, 1.66], "O223": [-0.18, -5.17, 2.58], "H155": [-3.52, 4.7, -0.02], "Ga150": [-4.27, -3.83, -1.75], "O243": [-4.52, -3.59, 0.46], "N126": [-0.28, 5.5, -2.37]}, "top, those over 0.1 Å from the start": {"H271": [0.0, 0.0, 0.0], "H267": [0.07, 0.8, 0.02], "N268": [0.12, -1.89, 0.0], "Ga138": [0.17, 0.65, -1.84], "H270": [0.66, -1.67, 0.82], "H269": [-0.59, -2.55, 0.3], "Ga137": [1.03, -2.3, -1.58], "Al136": [-2.05, -1.75, -1.7], "O153": [-2.57, -2.69, -0.26], "O263": [2.01, -4.09, 1.84], "Si181": [3.23, -3.56, 2.73], "Ga150": [-4.17, -3.8, -1.89], "O243": [-4.66, -3.64, 0.93]}, "end, those over 0.1 Å from the start": {"H271": [-1.26, 3.39, 0.0], "H267": [-0.72, 3.96, 0.01], "N268": [-0.3, -1.75, -0.2], "Ga138": [0.22, 0.71, -2.02], "H270": [0.0, -1.02, 0.43], "O266": [1.32, -0.19, 1.82], "H269": [-0.48, -2.53, 0.43], "O226": [-1.22, 0.21, 2.41], "Si198": [0.29, 0.76, 2.62], "Ga137": [1.02, -2.25, -1.59], "O151": [2.78, -1.0, -0.1], "O259": [0.54, 2.28, 2.1], "Al136": [-1.88, -1.78, -1.52], "Si191": [2.83, -0.72, 1.48], "O153": [-2.82, -3.01, -0.3], "N121": [-0.67, -2.93, -2.46], "Al141": [-0.7, 3.77, -1.89], "O245": [3.18, -1.93, 2.49], "O263": [1.82, -3.99, 1.81], "O154": [0.88, -5.41, -0.02], "Si181": [3.05, -3.52, 2.74], "Si178": [1.02, -5.36, 1.61], "O223": [-0.32, -5.29, 2.53], "Ga150": [-4.01, -3.74, -1.81], "O243": [-4.79, -3.62, 1.28], "N126": [-0.19, 5.47, -2.41]}}, "other_routes_in_r²SCAN": ["Its top lies 0.00 eV over the given one's."], "run_times": ["r²SCAN relaxation in our DFT code (266 atoms): 43 s on 16 vCPUs (AMD EPYC).", "r²SCAN single point with a search for lower states in our DFT code, 4 runs (266 to 270 atoms): 146 to 450 s each on 16 vCPUs (AMD EPYC, Intel Xeon).", "sketches of the reaction's routes from a model of springs: 7 s on 2 vCPUs (Intel Xeon).", "searches for saddles and their ends with a learned potential, and not DFT (270 atoms): 224 s on one shared H100.", "r²SCAN single point in our DFT code, 4 runs (270 atoms): 48 to 101 s each on 16 vCPUs (AMD EPYC, Intel Xeon).", "r²SCAN relaxation of a reaction's end in our DFT code, 4 runs (270 atoms): 103 to 299 s each on 16 vCPUs (AMD EPYC, AMD EPYC 9755, Intel Xeon).", "r²SCAN elastic band in our DFT code, 2 runs (270 atoms): 720 to 2,331 s each on 16 vCPUs (AMD EPYC, Intel Xeon Platinum 8488C).", "HSE06 relaxation in our DFT code (266 atoms): 25 s on one H100.", "HSE06 single point with a search for lower states in our DFT code (266 atoms): 35 s on one H200.", "HSE06 relaxation of a reaction's end in our DFT code, 2 runs (270 atoms): 354 to 656 s each on 16 vCPUs (Intel Xeon).", "HSE06 elastic band in our DFT code (270 atoms): 6,738 s on 32 vCPUs (Intel Xeon).", "HSE06 single point with a search for lower states in our DFT code, 3 runs (270 atoms): 37 to 38 s each on one H100.", "HISS single point with a search for lower states in our DFT code, 4 runs (266 to 270 atoms): 53 to 73 s each on one H100.", "RPBE single point with a search for lower states in our DFT code, 4 runs (266 to 270 atoms): 106 to 142 s each on 16 vCPUs (AMD EPYC, Intel Xeon).", "r²SCAN+rVV10 single point with a search for lower states in our DFT code, 4 runs (266 to 270 atoms): 137 to 307 s each on 16 vCPUs (AMD EPYC, Intel Xeon).", "r²SCAN displacements of hydrogen in our DFT code, 3 runs (270 atoms): 262 to 949 s each on 16 vCPUs (AMD EPYC, Intel Xeon)."]}